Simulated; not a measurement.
{"formula": "C14H14O4", "space_group": "P-1", "property": "orbital make-up of the electronic states", "method": {"name": "r²SCAN+rVV10, with Löwdin's projections of the states", "program": "our DFT code", "known_error": "In our tests on 61 crystals, our DFT code and VASP agreed within 0.05 eV on a centre and 1 point on a share nine times in ten, but another choice of orbitals often changes a share by 10 to 60% of itself, and typically moves a centre by 0.1 eV, or by 0.3 for an early metal's d and 0.7 for a metal's p."}, "notes": ["Our DFT code projects the states on free atoms' orbitals, made orthogonal by Löwdin's method, and our own script averages over energy, so counts and shares are approximate.", "A shell's centre is the mean energy of the middle 80% of its filled states, over all its element's atoms, and its marks are the means around their 10% and 90% points. Its count includes its share of the bonds, so a formally empty shell has one too.", "Energies are from the valence-band top, and states are counted down to −12 eV. A shell may have gaps between its marks, so its centre is a mean and needn't be a level. Weight in a distant band can pull a mark far out, and the centre too.", "The shares of the highest filled and the lowest empty state are means over any states that are degenerate with them. Those within 0.3 eV can differ, since a flatter band nearby can outweigh that state.", "The rest of the states lies in shells that aren't named, such as most elements' outer s, or in no orbital, as between the atoms.", "The remaining notes are on the crystal's structure and ground state.", "In a crystal of molecules, the gap in r²SCAN+rVV10 was typically 35 to 45% narrower than by G₀W₀ in our tests."], "caution": "Some of these results are doubtful; see the notes after them.", "values": {"filled_shells": {"C 2p": {"electrons_per_atom": 2.7, "centre_eV": -5.48, "lower_mark_eV": -9.5, "upper_mark_eV": -1.5}, "H 1s": {"electrons_per_atom": 0.6, "centre_eV": -6.01, "lower_mark_eV": -10.0, "upper_mark_eV": -3.6}, "O 2p": {"electrons_per_atom": 4.5, "centre_eV": -5.14, "lower_mark_eV": -9.3, "upper_mark_eV": -1.5}}, "shares_within_0.3_eV_of_the_valence_band_top_percent": {"C 2p": 81, "O 2p": 16, "H 1s": 2, "the rest": 1}, "shares_within_0.3_eV_of_the_conduction_band_bottom_percent": {"C 2p": 70, "O 2p": 24, "H 1s": 4, "the rest": 3}, "shares_of_the_highest_filled_state_percent": {"C 2p": 85, "O 2p": 13, "H 1s": 1, "the rest": 1}, "shares_of_the_lowest_empty_state_percent": {"C 2p": 68, "O 2p": 25, "H 1s": 4, "the rest": 3}}, "structure": {"cell": {"a": 6.669, "b": 7.405, "c": 10.99, "alpha": 83.33, "beta": 84.52, "gamma": 79.17}, "sites": [["C", "2i", 0.1217, 0.2651, 0.2424], ["C", "2i", 0.1626, 0.9059, 0.3941], ["C", "2i", 0.1787, 0.1439, 0.1395], ["C", "2i", 0.187, 0.2317, 0.0228], ["C", "2i", 0.226, 0.8324, 0.2728], ["C", "2i", 0.2271, 0.9448, 0.1565], ["C", "2i", 0.2401, 0.1371, 0.9161], ["C", "2i", 0.2484, 0.235, 0.7989], ["C", "2i", 0.2655, 0.4163, 0.5632], ["C", "2i", 0.2819, 0.8483, 0.05], ["C", "2i", 0.2877, 0.9409, 0.9301], ["C", "2i", 0.3051, 0.1385, 0.6968], ["C", "2i", 0.3425, 0.8463, 0.8224], ["C", "2i", 0.3512, 0.9444, 0.7081], ["H", "2i", -0.0189, 0.2398, 0.2955], ["H", "2i", 0.0075, 0.9848, 0.3944], ["H", "2i", 0.097, 0.4092, 0.2042], ["H", "2i", 0.1051, 0.4588, 0.5958], ["H", "2i", 0.1532, 0.3815, 0.0105], ["H", "2i", 0.1674, 0.7887, 0.4642], ["H", "2i", 0.2422, 0.2468, 0.3057], ["H", "2i", 0.2169, 0.3843, 0.7913], ["H", "2i", 0.2624, 0.9964, 0.4163], ["H", "2i", 0.2864, 0.4551, 0.4649], ["H", "2i", 0.3198, 0.6277, 0.1597], ["H", "2i", 0.3631, 0.4814, 0.6126], ["H", "2i", 0.382, 0.6124, 0.9145], ["H", "2i", 0.3962, 0.872, 0.6267], ["O", "2i", 0.278, 0.6584, 0.2772], ["O", "2i", 0.3218, 0.2195, 0.5802], ["O", "2i", 0.3306, 0.6648, 0.0616], ["O", "2i", 0.387, 0.6608, 0.8275]], "relaxed_in": "r²SCAN+rVV10", "starting_structure": "a measured one from the Crystallography Open Database"}, "ground_state": {"method": "r²SCAN+rVV10", "program": "our DFT code", "energy_above_hull_meV_per_atom": 174, "magnetic_order": "none"}, "notes_on_the_results": {"notes": ["What a shell has below the lowest energy that is counted, as in the 2s bands of N, O and F, is left out, so its count can be short. That limit may run through a band here, so the marks and centres of H 1s may depend on it.", "The remaining notes are on the crystal's structure and ground state.", "Its volume ends 7% smaller than in the measured structure from which it began. The calculation leaves out thermal and zero-point expansion."]}, "run_times": {"this_property": ["Our DFT code, r²SCAN+rVV10 single point with density of states (64 atoms, 48 k-points, 360-point k-mesh for the density of states): 2.8 min on 16 vCPUs (Intel Xeon)."]}}